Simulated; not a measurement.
{"formula": "ZrNbP", "space_group": "Pnma", "property": "orbital make-up of the electronic states", "method": {"name": "r²SCAN, with Löwdin's projections of the states", "program": "our DFT code", "known_error": "In our tests on 61 crystals, our DFT code and VASP agreed within 0.05 eV on a centre and 1 point on a share nine times in ten, but another choice of orbitals often changes a share by 10 to 60% of itself, and typically moves a centre by 0.1 eV, or by 0.3 for an early metal's d and 0.7 for a metal's p."}, "notes": ["Our DFT code projects the states on free atoms' orbitals, made orthogonal by Löwdin's method, and our own script averages over energy, so counts and shares are approximate.", "A shell's centre is the mean energy of the middle 80% of its filled states, over all its element's atoms, and its marks are the means around their 10% and 90% points. Its count includes its share of the bonds, so a formally empty shell has one too.", "Energies are from the Fermi level, and states are counted down to −17 eV. A shell may have gaps between its marks, so its centre is a mean and needn't be a level. Weight in a distant band can pull a mark far out, and the centre too.", "Densities of states are of both spins, and are converged to about 5%, except beside narrow peaks and in dips. Those at the Fermi level are averaged over about 0.1 eV, so beside a steep edge they take in its tail.", "The rest of the states lies in shells that aren't named, such as most elements' outer s, or in no orbital, as between the atoms. Most metals' empty p shells aren't projected on, so their neighbours' counts and shares take in part of that weight."], "structure": {"cell": {"a": 6.893, "b": 3.576, "c": 8.32}, "sites": [["Zr", "4c", 0.0358, 0.25, 0.1686], ["Nb", "4c", 0.1382, 0.25, 0.5597], ["P", "4c", 0.2605, 0.25, 0.858]], "relaxed_in": "r²SCAN", "starting_structure": "a measured one from the Crystallography Open Database"}, "values": {"filled_shells": {"Zr 4d": {"electrons_per_atom": 3.1, "centre_eV": -2.57, "lower_mark_eV": -6.7, "upper_mark_eV": -0.7}, "Nb 4d": {"electrons_per_atom": 4.4, "centre_eV": -2.61, "lower_mark_eV": -6.4, "upper_mark_eV": -0.9}, "P 3p": {"electrons_per_atom": 3.6, "centre_eV": -4.71, "lower_mark_eV": -6.1, "upper_mark_eV": -2.8}}, "states_at_the_fermi_level_per_eV_per_atom": 0.45, "mean_states_per_eV_per_atom_in_ranges_from_the_fermi_level": {"−1.5 to 0 eV": 0.49, "−0.3 to 0 eV": 0.37, "0 to 0.3 eV": 0.45, "0 to 1.5 eV": 0.61}, "shares_at_the_fermi_level_percent": {"Zr 4d": 43, "Nb 4d": 43, "P 3p": 6, "the rest": 7}, "states_at_the_fermi_level_per_eV_per_atom_of_its_element": {"Zr 4d": 0.58, "Nb 4d": 0.57, "P 3p": 0.086}}, "ground_state": {"method": "r²SCAN", "program": "our DFT code", "energy_above_hull_meV_per_atom": 0, "magnetic_order": "none"}, "notes_on_the_results": {"notes": ["Within 1.5 eV of the Fermi level the density of states, per eV and atom and averaged over about 0.1 eV, is highest (1.14) at the lower end of that range. Within 1.5 eV of the Fermi level it is lowest (0.24) at −0.55 eV."]}, "run_times": {"this_property": ["Our DFT code, r²SCAN single point with density of states (12 atoms, 250 k-points, 1,440-point k-mesh for the density of states): 27 s on 16 vCPUs (AMD EPYC)."]}}